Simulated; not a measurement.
{"formula": "Mg8Ir2Au", "space_group": "C2/m", "property": "surface energy and work function", "of": {"face": "(1 1 2)", "termination": "Mg, with Mg6Ir2Au at 0.32 Å beneath it as cut"}, "method": {"name": "r²SCAN on a slab", "program": "dft", "known_error": "In our r²SCAN tests, work functions were 0.2 eV too low on average and up to 0.7 (37 faces of 16 crystals), and five elements' mean surface energies within 21% of measurement; compounds' are untested."}, "notes": ["The surface stress is rough: in our test on one face of a metal, it went from 0.8 to 1.9 N/m with the mesh and the thickness.", "The slab is bare and stoichiometric. A learned potential (PET-OMat) chose its cut and starting positions, from which r²SCAN relaxed it, with its middle held. A reconstruction may have been missed, and no other thickness was tried.", "The values leave out spin–orbit coupling."], "values": {"surface_energy_J_per_m2": 1.05, "work_function_eV": 3.93, "tensile_surface_stress_averaged_over_directions_N_per_m": 0.7, "outer_atoms_move_out_from_slab_middle_A": {"Mg": -0.25}}, "structure": {"cell": {"a": 14.649, "b": 4.468, "c": 6.611, "beta": 113.23}, "sites": [["Mg", "4i", 0.1253, 0, 0.4397], ["Mg", "4i", 0.17, 0, 0.913], ["Mg", "4i", 0.3271, 0, 0.769], ["Mg", "4i", 0.4755, 0, 0.2651], ["Ir", "4i", 0.3065, 0, 0.3372], ["Au", "2a", 0, 0, 0]], "relaxed_in": "r²SCAN", "starting_structure": "a calculated one from the Alexandria database", "slab": {"atoms": 55, "thickness_A": 11.7, "surface_cell": {"a": 7.66, "b": 11.12, "gamma": 90.6}}}, "ground_state": {"method": "r²SCAN", "program": "dft", "energy_above_hull_meV_per_atom": 34, "magnetic_order": "none"}, "notes_on_the_results": {"notes": ["The cut breaks 18.8 Mg–Mg (2.85 to 3.14 Å), 14.1 Mg–Ir (2.65 to 3.24 Å) and 7.0 Mg–Au (2.76 to 3.27 Å) bonds per nm², for the two new faces together."]}, "run_times": {"this_property": ["The learned potential PET-OMat, first guess at the structure, which DFT may not use (11 atoms): 7 s on 4 vCPUs (Intel Xeon).", "The learned potential PET-OMat, screening and relaxations of candidate slabs, 3 runs (at most 112 atoms): from 46 s (1 face) to 9.3 min (17 faces) on 16 vCPUs (AMD EPYC), summing to 11 min.", "r²SCAN relaxation in a fixed cell, 3 runs (cell with vacuum): from 71 s (55 atoms, 20 k-points, 4 steps) to 2.4 min (33 atoms, 36 k-points, 6 steps) on 16 vCPUs (Intel Xeon), summing to 4.8 min.", "r²SCAN single point, 6 runs: from 57 s (11 atoms, 1,105 k-points) to 2.8 min (55 atoms, 40 k-points, cell with vacuum) on 16 vCPUs (Intel Xeon), summing to 8.6 min.", "Together these used 6.5 vCPU-hours.", "These runs were for 3 cuts of its faces together."]}}